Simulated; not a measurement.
{"formula": "KSnBr2F", "space_group": "P2_1/m", "property": "refractive index and optical absorption", "method": {"name": "r²SCAN+rVV10 by independent particles, moved to HSE06's gap, without excitons, local fields, phonons or spin–orbit coupling", "program": "dft", "known_error": "In our tests on 54 crystals with direct gaps over 1.2 eV, it missed the refractive index measured below the gap by 3% on average, while Abbe numbers were about a quarter too high, and absorption near the edge was often only half the measured."}, "notes": ["Local fields would lower the index and the absorption most for light polarised perpendicular to its layers. In our tests on four layered semiconductors, that index less the one within the layers was 0.2 to 0.6 too high, so a large birefringence may be half the real one, and a small one many times too small or of the wrong sign.", "The onsets share the error of HSE06's gap. In our tests on 31 oxides and halides of Zn, Cd, Ga, In, Ge, Sn or Sb, HSE06's gap was nearly always narrower than the measured one, by 0.55 eV on average.", "Coordinates of k are in the reciprocal axes of the conventional cell.", "The remaining notes are on the crystal's structure and ground state.", "The gap of a halide in r²SCAN+rVV10 is typically 25 to 35% too narrow, by our tests."], "caution": "Some of these results are doubtful; see the notes after them.", "values": {"refractive_index_at_long_wavelengths": 2.03, "electronic_permittivity": 4.14, "refractive_index_at_589_nm": 2.13, "refractive_index_at_589_nm_by_polarisation": {"at 38° from c": 1.91, "at 19° from a": 2.17, "along b": 2.29}, "birefringence_at_long_wavelengths": 0.31, "birefringence_at_589_nm": 0.377, "abbe_number": 15, "onset_of_direct_absorption_at_1_per_μm_eV": 3.87, "onset_above_band_gap_eV": 0.19, "onset_of_direct_absorption_at_10_per_μm_eV": 4.24, "direct_absorption_at_589_nm_per_μm": 0, "efficiency_of_an_ideal_solar_cell_0.5_μm_thick_by_direct_absorption_percent": 0.1}, "structure": {"cell": {"a": 7.794, "b": 4.243, "c": 8.568, "beta": 108.78}, "sites": [["K", "2e", 0.1645, 0.25, 0.3963], ["Sn", "2e", 0.6385, 0.25, 0.1692], ["Br", "2e", 0.1194, 0.25, 0.8714], ["Br", "2e", 0.5503, 0.25, 0.7029], ["F", "2e", 0.8172, 0.25, 0.4063]], "relaxed_in": "r²SCAN+rVV10", "starting_structure": "a calculated one from the Alexandria database"}, "ground_state": {"method": "r²SCAN+rVV10", "program": "dft", "energy_above_hull_meV_per_atom": 0, "magnetic_order": "none"}, "notes_on_the_results": {"notes": ["Every transition is moved up by 0.48 eV, which makes the least direct gap 3.85 eV, as in HSE06. The band gap in HSE06 is 3.69 eV, and without phonons nothing is absorbed between the two.", "The transition across r²SCAN+rVV10's least direct gap, at the zone-boundary point k = (0.5, 0, −0.5), is allowed: its Kane energy 2|p|²/m is 1.94 eV, as a mean over polarisations.", "Some polarisation reaches 1 per μm at 3.85 eV, and at 4.18 eV all of them do, a spread of 0.34 eV. The first polarisation lies at 35° from a and the last along b, 90° apart.", "Up to 11 eV, the mean ε₂, smoothed by 0.1 eV, has 5 peaks, of which the lowest in energy and the most prominent are 8.6 at 4.7 eV, 8.1 at 5.9 eV, 4.2 at 7.9 eV and 3.2 at 9.5 eV.", "Spin–orbit coupling, which is left out, narrows the least direct gap by 0.07 eV, and may move the onsets by as much."]}, "run_times": {"this_property": ["HSE06 single point with band energies (10 atoms, 30 k-points, bands at 8 k-points): 13 s on 16 vCPUs (AMD EPYC).", "r²SCAN+rVV10 single point with independent-particle optics (10 atoms, 60 k-points, 30-point k-mesh for the optics, 93 bands, k·p interpolation between the k-points): 58 s on 4 vCPUs (Intel Xeon).", "r²SCAN+rVV10 single point with independent-particle optics (10 atoms, 60 k-points, 1 k-point for the optics, 22 empty bands): 21 s on 4 vCPUs (AMD EPYC).", "Together these used 8.7 vCPU-minutes."]}}